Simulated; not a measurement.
{"formula": "TbPdIn", "space_group": "P-62m", "property": "surface energy and work function", "of": {"face": "(1 0 -1 0)", "terminations": ["In, with Pd at 0.50 Å beneath it as cut", "TbPdIn, with In at 1.72 Å beneath it as cut"]}, "method": {"name": "r²SCAN on a slab", "program": "our DFT code", "known_error": "In our r²SCAN tests, work functions were 0.2 eV too low on average and up to 0.7 (37 faces of 16 crystals), and five elements' mean surface energies within 21% of measurement; compounds' are untested."}, "notes": ["The surface stress is rough: in our test on one face of a metal, it went from 0.8 to 1.9 N/m with the mesh and the thickness.", "The slab's two sides differ, so its energy and stress are their means, and any pair of numbers is in the order of the terminations.", "The slab is bare and stoichiometric. A learned potential (PET-OMat) chose its cut and starting positions, from which r²SCAN relaxed it, with its middle held. A reconstruction may have been missed, and no other thickness was tried.", "The remaining notes are on the crystal's structure and ground state.", "Tb is calculated as trivalent, with its 4f electrons held in the core, so their moment and levels are left out. Its PAW file is pslibrary's, regenerated with an added f projector that was set by agreement with VASP."], "caution": "The crystal's structure or ground state is in some doubt; see the notes after the results.", "structure": {"cell": {"a": 7.697, "c": 3.818}, "sites": [["Tb", "3f", 0.4085, 0, 0], ["Pd", "1a", 0, 0, 0], ["Pd", "2d", "1/3", "2/3", 0.5], ["In", "3g", 0.7412, 0, 0.5]], "relaxed_in": "r²SCAN", "starting_structure": "a calculated one from the Materials Project", "slab": {"atoms": 18, "thickness_A": 13.3, "surface_cell": {"a": 3.82, "b": 7.7, "gamma": 90.0}}}, "values": {"mean_surface_energy_J_per_m2": 1.31, "work_function_eV": [4.2, 3.78], "mean_tensile_surface_stress_averaged_over_directions_N_per_m": 1.1, "outer_atoms_move_out_from_slab_middle_A": [{"In": 0.07}, {"Tb": -0.2, "Pd": -0.15, "In": 0.2}]}, "ground_state": {"method": "r²SCAN", "program": "our DFT code", "energy_above_hull_meV_per_atom": 0, "magnetic_order_without_4f_moments": "none"}, "notes_on_the_results": {"notes": ["The cut breaks 13.6 Tb–In (3.35 Å), 10.2 Pd–In (2.76 to 2.90 Å) and 10.2 Tb–Pd (3.01 to 3.14 Å) bonds per nm², for the two new faces together.", "Another cut of this face gives 1.31 J/m².", "The remaining notes are on the crystal's structure and ground state.", "Learned potentials relaxed some other structures of this formula and put them higher, and DFT didn't calculate them, so one may still be lower."]}, "run_times": {"this_property": ["The learned potential PET-OMat, first guess at the structure, which DFT may not use (9 atoms): 8 s on 4 vCPUs (AMD EPYC).", "The learned potential PET-OMat, screening and relaxations of candidate slabs, 3 runs (at most 112 atoms): from 63 s (1 face) to 3.9 min (9 faces) on 16 vCPUs, summing to 6.6 min.", "Our DFT code, r²SCAN relaxation in a fixed cell, 5 runs (cell with vacuum, 5 steps): from 33 s (18 atoms, 50 k-points) to 80 s (36 atoms, 30 k-points) on 16 vCPUs (AMD EPYC), summing to 4.7 min.", "Our DFT code, r²SCAN single point, 6 runs: from 48 s (18 atoms, 120 k-points, cell with vacuum) to 85 s (36 atoms, 60 k-points, cell with vacuum) on 16 vCPUs (AMD EPYC), summing to 6.4 min.", "Our DFT code, r²SCAN single point, 3 runs (9 atoms): from 2.3 min (1,176 k-points) to 2.6 min (1,200 k-points) on 4 vCPUs (AMD EPYC), summing to 7.3 min.", "Together these used 5.2 vCPU-hours.", "These runs were for 5 cuts of its faces together."]}}